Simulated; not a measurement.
{"material": "amorphous C₇₀Si₃₀ at 2.154 g/cm³", "nominal_atomic_percent": {"C": 70.0, "Si": 30.0}, "how_its_cells_were_made": "Learned potentials (NEPs) cooled 6 melts of about 100 atoms (starting temperature 3700 to 3900 K) at 32 to 130 K/ps, at the stated density. Of several coolings of each, the amorphous one of lowest energy was annealed by the learned potential PET-MAD. The amorphous ones were 3 from NEP89. VASP, in r²SCAN+rVV10 without spin, then relaxed each glass's atoms at 0 K. Springs hindered gas molecules from forming while it was hot. The density is an input. So fast a quench leaves far more dangling bonds than a real film has, and the composition may really crystallise or unmix.", "cell": "Number 2 of 3. One cell's values scatter about the glass's.", "atoms_in_the_cell": {"C": 70, "Si": 30}, "structure": {"method": "A learned potential's quench, last relaxed in r²SCAN+rVV10 by our DFT code.", "cubic_cell_side_angstrom": 10.907, "positions_angstrom": {"C": [[4.31, 5.79, 4.84], [4.09, 1.25, 9.76], [2.98, 7.95, 5.29], [8.3, 6.12, 3.4], [2.39, 9.08, 5.82], [6.65, 10.07, 10.03], [8.38, 7.51, 3.79], [1.17, 1.04, 6.41], [1.97, 10.04, 4.91], [10.25, 7.38, 6.84], [5.2, 5.19, 1.15], [6.98, 4.16, 9.87], [4.72, 6.59, 1.03], [9.47, 9.16, 8.51], [3.97, 3.37, 3.48], [2.02, 5.81, 9.73], [9.73, 6.86, 5.62], [6.01, 3.41, 5.93], [3.05, 7.62, 3.88], [1.14, 4.68, 9.47], [3.46, 6.89, 0.55], [5.66, 2.31, 0.47], [1.37, 3.87, 0.9], [6.55, 4.95, 1.75], [9.86, 5.53, 5.18], [5.63, 3.46, 7.25], [0.68, 2.91, 7.93], [1.71, 0.41, 7.69], [5.55, 7.59, 1.57], [10.44, 1.89, 0.49], [0.78, 3.81, 10.51], [8.97, 7.86, 5.0], [6.89, 9.6, 0.38], [9.61, 8.67, 7.1], [4.3, 9.51, 8.04], [10.68, 4.67, 6.01], [2.59, 5.81, 0.15], [2.07, 0.86, 1.65], [7.58, 8.35, 2.88], [4.98, 1.53, 1.38], [7.11, 10.15, 4.75], [7.97, 10.08, 5.8], [1.9, 0.22, 2.88], [0.33, 5.23, 7.2], [2.37, 4.8, 1.11], [9.71, 7.96, 0.47], [0.67, 2.4, 6.6], [0.07, 2.59, 10.24], [0.21, 6.63, 7.6], [3.65, 6.26, 3.72], [6.7, 7.3, 2.23], [0.5, 2.08, 3.53], [5.6, 9.93, 3.09], [7.21, 5.98, 2.42], [9.01, 5.13, 4.08], [10.61, 2.88, 4.35], [0.71, 0.65, 8.78], [6.81, 9.44, 3.55], [8.3, 6.31, 9.22], [7.71, 5.27, 9.52], [8.88, 9.0, 5.95], [5.16, 2.3, 10.0], [0.08, 3.3, 5.66], [0.44, 2.0, 9.02], [1.38, 0.42, 5.19], [1.26, 1.01, 3.92], [0.75, 4.3, 8.17], [2.67, 8.62, 2.95], [3.88, 9.79, 0.34], [2.22, 9.86, 3.5]], "Si": [[2.44, 9.47, 7.63], [7.42, 0.6, 7.04], [7.31, 2.28, 5.31], [10.75, 10.2, 9.57], [7.12, 3.49, 0.74], [6.5, 2.73, 8.7], [1.29, 7.48, 8.9], [3.76, 5.68, 8.7], [9.31, 0.35, 0.4], [4.84, 1.93, 3.14], [9.27, 7.69, 9.67], [0.51, 8.5, 0.06], [5.24, 7.76, 8.05], [3.52, 0.68, 0.58], [8.18, 10.55, 9.03], [4.96, 0.08, 6.9], [8.94, 3.29, 3.76], [3.72, 3.7, 7.31], [0.91, 2.26, 1.72], [3.7, 4.83, 2.44], [4.77, 10.29, 9.66], [4.46, 4.0, 5.08], [2.71, 8.51, 1.03], [5.33, 9.39, 1.39], [8.9, 2.38, 1.53], [3.37, 1.45, 8.02], [8.5, 9.07, 1.24], [5.06, 4.36, 10.26], [5.48, 0.19, 4.55], [4.09, 6.91, 6.26]]}}, "density": {"method": "It's an input.", "g_per_cm3": 2.15}, "pressure": {"method": "The static pressure at that density, in r²SCAN+rVV10 by our DFT code.", "known_error": "It was within 1.5 GPa of VASP's in 19 films. It depends on the quench, and isn't a prediction of a deposited film's stress.", "gpa": 0.1}, "thermal_conductivity": {"method": "Calculated by the harmonic theory of Allen and Feldman, in r²SCAN+rVV10 without spin, by our plane-wave PAW DFT code. That relaxed the cell's atoms again at its volume, to 0.003 eV/Å, and found its force constants by perturbation theory, at 500 eV and the k-point (¼, ¼, ¼). They were interpolated to 4×4×4 wavevectors. The long-ranged forces of the Born charges are left out in this cell, where the filled and empty levels at that k-point, which may be a defect's, lie within 0.5 eV, and the levels there are smeared by 0.05 eV. A mode's diffusivity sums its couplings to the others by the heat flux, and we gave that sum's delta function a Gaussian's standard deviation of 1.9 meV, which is four spacings of the lower half of the modes. The modes have Bose–Einstein statistics, and the structure is frozen at every temperature. Anharmonicity, the long free paths of sound waves, any electrons' heat and a film's interfaces are left out.", "known_error": "It failed its check, and can read far too low. For 17 films of silicon nitride, silicon and carbon at room temperature, it gave a median 0.7 of the measured value, and 0.4 to 1.0 for eight in ten. It told them apart no better than one constant does. Hydrogenated silicon came out at a third of the measured value, and a bulk diamond-like carbon at under a tenth. Three carbon films read 0.8 to 1.5 at room temperature, and 0.4 to 0.9 at 100 K.", "at_300_k_w_per_m_k": 0.988, "along_x_y_and_z_at_300_k_w_per_m_k": [0.721, 1.05, 1.2], "by_temperature_w_per_m_k": {"100 K": 0.404, "150 K": 0.625, "200 K": 0.786, "250 K": 0.903, "300 K": 0.988, "400 K": 1.1, "500 K": 1.17, "600 K": 1.21}}, "notes_on_the_results": {"remarks": ["3 of the 6 melts ended with crystallites or stacked layers, and are left out.", "The cells that count have small voids, as 2% of their volume lies over 2.5 Å from any atom."]}, "run_times": ["r²SCAN+rVV10 relaxation, perturbation theory and Allen–Feldman sums in our DFT code (100 atoms): 514 s on 16 vCPUs (AMD EPYC)."]}